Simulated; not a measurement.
{"what": "The passage of one Ru atom through monolayer 1H-WS₂ with two S vacancies, one in each face and as close as they can be.", "series": ["Metals through monolayer 1H-WS₂ with two S vacancies, one in each face and as close as they can be (the metal changes)", "Ru through openings in monolayer 1H-WS₂ (the opening changes)", "Ru through sheets with two chalcogen vacancies, one in each face and as close as they can be (the sheet changes)"], "method": "Plane-wave PAW DFT in our DFT code, with a smooth cutoff about 450 eV, Gaussian smearing of 0.01 eV, a dipole correction and a search for lower electronic states at each minimum and top. Structures, and every value that names no other method, are from r²SCAN+rVV10 on Γ alone, at its own lattice constant. The values of HSE06+rVV10, rev-vdW-DF2, RPBE are single points at those structures, and not their own minima or saddles. HSE06's rVV10 has our DFT code's own fitted damping. RPBE has no dispersion. Each value under energies includes the change that r²SCAN+rVV10 gave on a Γ-centred 3×3 k-mesh. The periodic cell is neutral, with one guest, and the sheet free-standing, with no substrate, metal film or field. Energies are static, with no zero-point or thermal terms, and with collinear spin and no spin–orbit coupling.", "search": "The learned potential PET-MAD-S 1.6 proposed the structures: it dropped the atom on up to ten spots of each face (or of one, where they're alike) and put it at 16 random places in the sheet, all within 2.4 Å of the defect's middle, and relaxed 9 ways through, of which 2 had their minima relaxed in DFT. The minima and tops given here were then relaxed in r²SCAN+rVV10, with every atom free and the cell fixed, the tops by a climbing elastic band. The atom was also dropped into the widest channel in r²SCAN+rVV10 itself. The path is the lowest over all those hops, which may be joined through copies by symmetry. Hops that looked far lower than the highest weren't climbed. No path was tried on which the atom stays behind in place of one of the sheet's, so a lower route may exist.", "lab_check": "The barriers are unchecked, as we found no measured one for a metal's passage through a known opening. Against related measurements, mostly on supported sheets or bulk crystals, r²SCAN+rVV10 missed two of our marks. Taking a top under the free atom's energy plus 0.3 eV as passable, it gave 4 of 5 reported outcomes (3 of them inferred with DFT's help), but not the only one that was blocked, Au at bilayer silica. For K on graphene it gave a binding 46% (0.46 eV) stronger, and a height just over 7% lower, than those on graphite, against marks of 25% and 7%. It met our marks on 6 bond lengths in graphene's holes (1.2% off on average; 4 are EXAFS fits of N-doped carbon powders) and on adatoms' sites and magnetism (5 of 6 right, but not Co's site).", "known_errors": "The search can miss a lower path or minimum. A second one, with other random starts and twice the effort, moved 5 of 58 random cases' barriers by over 0.1 eV: one down by 0.4 eV (53%), and four up by 8 to 14%. Another learned potential led DFT to a barrier over 0.1 eV lower in 2 of 27 (by 4 to 5%), and to such a deeper minimum in 1 of 28 (by 7% of its binding). Cells about twice as large moved 10 barriers by 0.05 eV on average (1.5% of their mean, but 45% of the smallest), and their binding energies by up to 7%, though the cases that depend most on the k-mesh weren't among them. In 4 cases VASP, on the same structures, differed by up to 0.02 eV in the barrier (at most 8%) and up to 0.13 eV in the binding energy (29% of that one).", "definitions": "A minimum counts if the guest has pulled none of the sheet's atoms from its place and lies within 3.2 Å of the defect's axis, or else only where no other was found. A landing is the lowest such one that an atom dropped from that side relaxed into, which can lie within the sheet, or at which the proposed paths stopped at over 2.1 Å from the middle on that side, if the way from there has the same top. A barrier is the path's top over that landing, so it leaves out the energy to get away again afterwards. The binding energy is the free atom's and the empty sheet's, less that of the deepest minimum that counts, which needn't lie on the path. A height is over the sheet's middle plane, as that lies about the atom. The solid metal is hcp Ru.", "doubts": ["Some of these results are doubtful; see the notes after them."], "empty_sheet": {"cell": "W27S52", "unstrained_lattice_constant_A": 3.17, "faces_are_alike": true, "widest_straight_channel_radius_to_the_nuclei_A": 1.73, "cell_moment_muB": {"r²SCAN+rVV10": 0.0, "HSE06+rVV10": 0.0, "rev-vdW-DF2": 0.0, "RPBE": 0.0}, "highest_filled_and_lowest_empty_level_from_the_upper_vacuum_eV": {"r²SCAN+rVV10": [-5.91, -4.51], "HSE06+rVV10": [-6.19, -4.34]}, "about": "This is the lowest form that was found from starts near the plain cut. One whose atoms have hopped to other sites could be lower.", "largest_move_as_the_opening_relaxed_A": 0.19}, "free_atom_moment_muB": {"r²SCAN+rVV10": 4.0, "HSE06+rVV10": 4.0, "rev-vdW-DF2": 4.0, "RPBE": 4.0}, "energies": {"barrier_from_above_eV": {"r²SCAN+rVV10": 3.44, "HSE06+rVV10": 3.62, "rev-vdW-DF2": 3.22, "RPBE": 3.7}, "binding_energy_eV": {"r²SCAN+rVV10": 4.66, "HSE06+rVV10": 4.49, "rev-vdW-DF2": 4.79, "RPBE": 3.77}, "top_over_the_free_atom_eV": {"r²SCAN+rVV10": -1.22, "HSE06+rVV10": -0.86, "rev-vdW-DF2": -1.56, "RPBE": -0.07}, "deepest_minimum_over_the_solid_metal_eV": {"r²SCAN+rVV10": 2.01}, "top_over_the_solid_metal_eV": {"r²SCAN+rVV10": 5.46}, "deepest_minimum_over_an_adatom_on_the_perfect_sheet_eV": {"r²SCAN+rVV10": -2.13, "HSE06+rVV10": -2.26, "rev-vdW-DF2": -1.91, "RPBE": -1.84}, "top_over_an_adatom_on_the_perfect_sheet_eV": {"r²SCAN+rVV10": 1.31, "HSE06+rVV10": 1.36, "rev-vdW-DF2": 1.31, "RPBE": 1.86}}, "agreement": {"barrier_from_above": "The 4 functionals span 0.48 eV (14% of r²SCAN+rVV10's value), and agree on the sign.", "binding_energy": "The 4 functionals span 1.02 eV (22% of r²SCAN+rVV10's value), and agree on the sign.", "top_over_the_free_atom": "The 4 functionals span 1.49 eV (122% of r²SCAN+rVV10's value), and agree on the sign."}, "rates": {"about": "log₁₀ of the passages a second of an atom at the upper landing, by Arrhenius's law with an assumed, and not calculated, attempt frequency of 10¹³ per second. It leaves out getting away on the far side, and the atom's leaving by easier ways.", "at_100_C": {"r²SCAN+rVV10": -33.5, "HSE06+rVV10": -35.9, "rev-vdW-DF2": -30.5, "RPBE": -37.0, "spread_in_decades": 6.5}, "at_400_C": {"r²SCAN+rVV10": -12.8, "HSE06+rVV10": -14.1, "rev-vdW-DF2": -11.1, "RPBE": -14.7, "spread_in_decades": 3.6}}, "landing_from_above": {"height_A": 1.99, "nearest_neighbours_A": {"W": [2.6, 2.61, 2.63]}, "guest_hirshfeld_moment_muB": 1.82, "guest_bader_charge_e": 0.07, "largest_move_of_a_sheet_atom_A": 0.06, "cell_moment_muB": {"r²SCAN+rVV10": 2.0, "HSE06+rVV10": 2.0, "rev-vdW-DF2": 2.0, "RPBE": 2.0}, "highest_filled_and_lowest_empty_level_from_the_upper_vacuum_eV": {"r²SCAN+rVV10": [-5.18, -4.27], "HSE06+rVV10": [-5.71, -4.0]}}, "top_of_the_path": {"height_A": 0.0, "nearest_neighbours_A": {"W": [2.24, 2.27, 2.29]}, "guest_hirshfeld_moment_muB": 1.03, "guest_bader_charge_e": -0.46, "sheet_bonds_opened": ["W–W from 2.84 to 3.94 Å", "W–W from 2.84 to 3.79 Å", "W–W from 2.84 to 4.02 Å"], "largest_move_of_a_sheet_atom_A": 0.71, "cell_moment_muB": {"r²SCAN+rVV10": 2.0, "HSE06+rVV10": 2.0, "rev-vdW-DF2": 2.0, "RPBE": 2.0}, "highest_filled_and_lowest_empty_level_from_the_upper_vacuum_eV": {"r²SCAN+rVV10": [-5.41, -5.15], "HSE06+rVV10": [-5.67, -5.15]}, "energy_of_bending_the_sheet_alone_eV": 5.0}, "path": {"about": "From above to below, in r²SCAN+rVV10, without the finer mesh. Energies count from the landing from above, and the images' include the smearing's entropy.", "steps": [{"minimum_eV": 0.0, "height_A": 1.99, "nearest_neighbours_A": {"W": [2.6, 2.61, 2.63]}}, {"hop": "climbed", "top_eV": 3.36, "images_height_A": [1.99, 1.5, 0.86, 0.0, -0.63, -1.15, -1.67, -1.99], "images_eV": [0.0, 0.92, 1.72, 3.36, 1.95, 1.54, 0.54, 0.0], "images_cell_moment_muB": [2.0, 2.0, 0.0, 2.0, 0.0, 0.0, 2.0, 2.0]}, {"minimum_eV": 0.0, "height_A": -1.99, "nearest_neighbours_A": {"W": [2.6, 2.61, 2.63]}}], "crosses_this_far_from_the_axis_A": 0.1}, "structures": {"about": "Cartesian positions in Å, from r²SCAN+rVV10, of the guest and of 24 of the sheet's atoms about its way.", "cell": [[14.265, 8.236, 0.0], [-14.265, 8.236, 0.0], [0.0, 0.0, 17.0]], "empty": ["W 3.12 -1.80 0.00", "W 1.42 0.82 0.00", "S 3.05 0.02 1.56", "S 3.05 0.02 -1.56", "W 4.71 0.92 0.00", "W -1.42 0.82 0.00", "W -3.15 3.62 0.00", "S -1.54 2.64 1.56", "S -1.54 2.64 -1.56", "W 0.00 3.60 0.00", "S 1.54 2.64 1.56", "S 1.54 2.64 -1.56", "W 3.15 3.62 0.00", "W -1.56 -4.54 0.00", "W -3.12 -1.80 0.00", "S -1.51 -2.65 1.56", "S -1.51 -2.65 -1.56", "W 1.56 -4.54 0.00", "W 0.00 -1.64 0.00", "S 1.51 -2.65 1.56", "S 1.51 -2.65 -1.56", "W -4.71 0.92 0.00", "S -3.05 0.02 1.56", "S -3.05 0.02 -1.56"], "landing_from_above": ["Ru -0.03 -0.01 1.99", "W 3.14 -1.81 0.00", "W 1.47 0.85 0.01", "S 3.08 0.01 1.57", "S 3.08 0.00 -1.56", "W 4.72 0.92 0.00", "W -1.47 0.85 0.01", "W -3.15 3.63 0.00", "S -1.55 2.67 1.56", "S -1.54 2.67 -1.56", "W 0.00 3.62 0.00", "S 1.55 2.66 1.57", "S 1.54 2.67 -1.56", "W 3.15 3.63 0.00", "W -1.57 -4.54 0.00", "W -3.14 -1.81 0.00", "S -1.53 -2.66 1.57", "S -1.54 -2.67 -1.56", "W 1.57 -4.55 0.00", "W 0.00 -1.70 0.01", "S 1.53 -2.68 1.56", "S 1.54 -2.67 -1.56", "W -4.72 0.91 0.00", "S -3.08 0.00 1.57", "S -3.08 0.00 -1.56"], "top_of_the_path": ["Ru -0.11 0.01 0.00", "W 3.18 -1.84 0.00", "W 1.92 1.06 0.00", "S 3.25 -0.02 1.61", "S 3.25 -0.02 -1.60", "W 4.84 0.90 0.00", "W -2.02 1.19 0.00", "W -3.22 3.79 0.00", "S -1.65 2.86 1.62", "S -1.65 2.86 -1.62", "W -0.01 3.63 0.00", "S 1.60 2.78 1.59", "S 1.60 2.78 -1.59", "W 3.19 3.71 0.00", "W -1.62 -4.62 0.00", "W -3.14 -1.80 0.00", "S -1.60 -2.79 1.59", "S -1.60 -2.79 -1.59", "W 1.66 -4.67 0.00", "W 0.06 -2.24 0.00", "S 1.66 -2.83 1.61", "S 1.66 -2.83 -1.61", "W -4.87 0.89 0.00", "S -3.28 0.01 1.61", "S -3.28 0.01 -1.61"]}, "notes_on_the_results": {"doubts": ["The program couldn't confirm that the top is a first-order saddle."]}, "run_times": ["relaxation with r²SCAN+rVV10 in our DFT code (3 atoms): 5 s on 8 vCPUs (AMD EPYC).", "starting structures, relaxed by the learned potential PET-MAD-S 1.6 (79 atoms): 45 s on 4 vCPUs (AMD EPYC).", "r²SCAN+rVV10 relaxations in our DFT code, with searches for lower electronic states, 18 runs (79 to 80 atoms): 65 to 395 s each on 16 vCPUs (AMD EPYC).", "a search for resting places and paths, by the learned potential PET-MAD-S 1.6 (80 atoms): 874 s on 8 vCPUs (Intel Xeon).", "r²SCAN+rVV10 climbing elastic band in our DFT code, with a search for lower electronic states at its top, 2 runs (80 atoms): 2,005 to 3,377 s each on 16 vCPUs (AMD EPYC).", "single points in our DFT code, with searches for lower electronic states, by r²SCAN+rVV10, rev-vdW-DF2, RPBE, 4 runs (1 to 80 atoms): 30 to 646 s each on 16 vCPUs (AMD EPYC).", "HSE06+rVV10 single point in our DFT code, started from r²SCAN+rVV10's, with searches for lower electronic states, 4 runs (1 to 80 atoms): 26 to 91 s each on one H200.", "single points in our DFT code, with searches for lower electronic states, by r²SCAN+rVV10 (79 atoms): 305 s on 16 vCPUs (AMD EPYC).", "r²SCAN+rVV10 relaxation of the solid metal in our DFT code (2 atoms): 10 s on 8 vCPUs (AMD EPYC)."]}